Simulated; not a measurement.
{"formula": "Pa2Br8Cl", "space_group": "C2/m", "property": "refractive index and optical absorption", "method": {"name": "r²SCAN+rVV10 by independent particles, moved to HSE06's gap, without excitons, local fields, phonons or spin–orbit coupling", "program": "dft"}, "notes": ["Coordinates of k are in the reciprocal axes of the conventional cell.", "The remaining notes are on the crystal's structure and ground state.", "Few compounds of Pa have been made, so a missing competing phase is likelier than usual.", "A partly filled 5f shell has several states in r²SCAN, and a calculation can end in one that is up to 0.1 eV per atom above the lowest, with another gap and another ranking of the magnetic orders.", "r²SCAN puts the filled 5f levels of protactinium too high and the empty ones too low, so the real gap may be much wider than r²SCAN's, as it was by 1.5 to 2 eV in our tests of three dioxides.", "r²SCAN+rVV10 can choose the wrong magnetic order, or give one to a crystal that really has none."], "caution": "Some of these results are doubtful; see the notes after them.", "structure": {"cell": {"a": 8.169, "b": 12.231, "c": 8.362, "beta": 64.97}, "sites": [["Pa", "4i", 0.1944, 0, 0.2039], ["Br", "4i", 0.1835, 0, 0.5567], ["Br", "4i", 0.5595, 0, 0.1705], ["Br", "8j", 0.1932, 0.2163, 0.2329], ["Cl", "2a", 0, 0, 0]], "relaxed_in": "r²SCAN+rVV10", "starting_structure": "a calculated one from the Alexandria database"}, "values": {"refractive_index_at_589_nm": null, "onset_of_direct_absorption_at_1_per_μm_eV": null}, "ground_state": {"method": "r²SCAN+rVV10", "program": "dft", "energy_above_hull_meV_per_atom": 21, "magnetic_order": "ferromagnetic", "kind_of_order_is_decided_in_this_method": false}, "notes_on_the_results": {"notes": ["The unshifted direct gap is under 0.15 eV. The dipoles grow as one over that gap, and a shift doesn't shrink them, so the absorption near the edge can be far too high. So none of the figures in these notes is given as a value.", "Optical spectrum by independent particles, in the DFT code with r²SCAN+rVV10, without excitons, local fields, phonons or spin–orbit coupling. Every transition is moved up by 0.17 eV, which makes the least direct gap 0.26 eV, as in HSE06. That is also its band gap.", "The transition across r²SCAN+rVV10's least direct gap, at the zone-boundary point k = (0, 1, 0.5), is weak: its Kane energy 2|p|²/m is 0.02 eV, as a mean over polarisations. No transition at that point up to 3.0 eV higher has a mean Kane energy of 1 eV. But absorption is strong just above that gap, from transitions at other k-points, so this one doesn't describe the edge, which is given no Kane energy.", "Averaged over polarisations, absorption reaches 1 per μm (10⁴ cm⁻¹) at 0.26 eV, which is at the band gap of 0.26 eV, and 10 per μm at 0.32 eV. At 589 nm (2.10 eV) it is under 0.01 per μm.", "Some polarisation reaches 1 per μm at 0.26 eV, but from 0.74 to 2.25 eV none does, and only at 2.72 eV do they all. So no spread is given. The first polarisation lies nearly perpendicular to the bc plane and the last at 6° from a, 25° apart. In between, the strongest absorption falls back to 0.00 per μm, at 1.79 eV.", "Up to 7 eV, the mean ε₂, smoothed by 0.1 eV, has peaks of 11 at 0.3 eV, 4.0 at 3.4 eV and 4.3 at 5.6 eV.", "With the ions held, the mean permittivity is 10.54 in the static limit, for a long-wave index of 3.25 and a birefringence of 2.541. At 589 nm the mean refractive index is 2.23 (2.13 at 13° from a, 2.23 at 12° from c and 2.31 along b), with a birefringence of 0.179. That photon's energy lies above the direct gap, so the index there is the real part of a complex one, and can change fast with the wavelength. The mean index rises by 0.2231 from 656 to 486 nm, for an Abbe number of 5.5, which doesn't count, since the crystal absorbs at or near those wavelengths.", "Sunlight (AM1.5G) offers 69.0 mA/cm² above the band gap of 0.26 eV, of which a film 500 nm thick on a mirror, with no reflection at its front, absorbs 12.8. With only the radiative loss of a perfect absorber with that gap, the film's efficiency would be 0.3%.", "The shift exceeds the gap that it corrects, so the strength of the absorption near the edge is uncertain. In a magnet one shift for all transitions is crude, and those within an ion's own shell, which colour many such crystals, are missing. Local fields would lower the index and the absorption most for light polarised perpendicular to its layers. With Pa, spin–orbit coupling could lower the edge by anything from almost nothing to about 1.2 eV, and no value from this spectrum is corrected for that. If p, d or f levels of Pa form a band edge, spin–orbit coupling mixes them, which can brighten a weak or forbidden transition, though not one that parity forbids, and can shrink the spread between polarisations. r²SCAN+rVV10 misplaces the f levels of Pa, so the transitions from or to them are unreliable.", "The remaining notes are on the crystal's structure and ground state.", "The crystal's relaxation moved far from the starting structure.", "The ground state's moments on protactinium are the spins alone, without the orbital moments that spin–orbit coupling brings. The real moments on protactinium, and their order, may be quite different, or they may vanish.", "The magnetic order is undecided, since the runs disagree on how the lowest states rank."], "on_the_method": {"known_error": "Our tests don't cover a spectrum that fails its checks."}}, "run_times": {"this_property": ["HSE06 single point with band energies, 3 runs (11 atoms, 3×3×3 k-mesh, bands at 5 k-points, spin-polarised): 3.8 to 5.1 min each on 16 vCPUs, summing to 13 min.", "PBEsol+U single point, 2 runs (11 atoms, 8 k-points, spin-polarised): 12 to 25 s each on 4 vCPUs (Intel Xeon).", "PBEsol+U search for the lowest filling of the orbitals (11 atoms, 8 k-points, spin-polarised, light settings): 37 s on 4 vCPUs (Intel Xeon).", "r²SCAN+rVV10 single point with independent-particle optics, 2 runs (11 atoms, 96 k-points, spin-polarised): 22 s (1 k-point for the optics, 40 empty bands) and 4.6 min (89 empty bands, k·p interpolation between the k-points) on 16 vCPUs.", "Together these used 5.0 vCPU-hours."]}}